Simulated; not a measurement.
{"material": "amorphous Ga₀.₈Mg₀.₂O₁.₄ on GaN", "family": "amorphous insulators on GaN and silicon carbide", "design": {"channel": "GaN", "host": "Ga", "guest": "Mg", "share": 0.2, "nitrogen": 0}, "what": "one cell of amorphous Ga₀.₈Mg₀.₂O₁.₄", "formula": "Ga40Mg10O70", "method": "Quenched from the melt with the learned potential PET-MAD, which also gave the vibrations, and relaxed with its cell in r²SCAN (our DFT code). The gap with vibrations is from one snapshot, so its difference from the gap at rest is noisy. A gap is at Γ. It passes over one filled level for every 20 anions, and up to as many empty ones that are spread over fewer than ten atoms. The optical permittivity is from r²SCAN in VASP.", "check_against_measurements": {"summary": "Barriers for holes were compared with 18 photoemission values from three groups, mostly of simple oxides on GaN. A change of insulator within one group's values was 0.63 eV off, against 1.03 eV for predicting no change, but among the metal oxides alone it was hardly better than predicting no change. Barriers for electrons failed the same check (1.6 eV off, no better than no change), and oxynitrides, the interface's own dipole and the other properties are unchecked.", "properties": {"barrier for holes": {"bar": "missed, with an error in a change of 0.63 eV, where 0.5 was allowed and predicting no change gives 1.03", "least_change_taken_as_resolved": "0.65 eV"}}, "failed": {"barrier for electrons": "an error in a change of 1.63 eV, against a bar of 0.50 and 1.60 for predicting no change"}}, "known_limit": "Against 12 measured cases on GaN and SiC, ten of this method's conduction edges were within about 0.8 eV, as often high as low. MgO's was about 3 eV too low, and that of an oxide of Al and Ti 1.5 eV too high. So a change in the barrier for electrons between insulators was no better than predicting none.", "caveats": ["By our own rule, a cell is partly crystallised if its cations' strongest Bragg peak is over half a perfect crystal's. Glassy ones have 0.15 to 0.4 of it, and some lie between.", "The hybrid's gaps of these glasses can miss those of real films by about 2 eV either way. Silica's is 9.9 eV against a measured 8.9 (Afanas'ev and Stesmans, 2000), and MgO's barriers on GaN are 2.3 eV for holes and 0.1 for electrons, against a measured 1.2 and 2.8 (Supardan and colleagues, 2019)."], "quench_ps": 14.1, "partly_crystallised": false, "density_g_cm3": 4.573, "optical_permittivity_zz": 3.232, "gap_ev": {"r2scan": 2.809, "hse06": 3.954, "dielectric_dependent_pbe0": 5.284, "dielectric_dependent_pbe0_with_vibrations": 5.061}, "cations": {"Ga": {"anions_around": 4.375, "median_bond_angstrom": 1.876}, "Mg": {"anions_around": 5.1, "median_bond_angstrom": 2.055}}, "largest_force_left_ev_angstrom": 0.044, "structure_from_learned_potential": {"lattice_angstrom": [[11.459, 0.0, 0.0], [0.0, 11.459, 0.0], [0.0, 0.0, 11.459]], "sites_fractional": [["O", 0.6775, 0.314, 0.4187], ["O", 0.4827, 0.565, 0.2689], ["O", 0.1682, 0.074, 0.6564], ["O", 0.1466, 0.4513, 0.921], ["O", 0.4827, 0.0824, 0.89], ["O", 0.4962, 0.5739, 0.7752], ["O", 0.3679, 0.106, 0.0823], ["Ga", 0.3361, 0.3177, 0.422], ["Mg", 0.9147, 0.9008, 0.7495], ["Mg", 0.6227, 0.8896, 0.2167], ["O", 0.8198, 0.1276, 0.5081], ["O", 0.4219, 0.9682, 0.5047], ["O", 0.2988, 0.4083, 0.1249], ["O", 0.5793, 0.0324, 0.3192], ["Ga", 0.1309, 0.9272, 0.2628], ["O", 0.5388, 0.3438, 0.7738], ["Ga", 0.881, 0.0516, 0.2179], ["Ga", 0.3487, 0.5514, 0.1778], ["Mg", 0.3624, 0.2532, 0.1839], ["Mg", 0.2803, 0.5802, 0.8924], ["O", 0.5357, 0.2486, 0.1404], ["Ga", 0.4237, 0.0468, 0.3666], ["Ga", 0.8333, 0.2657, 0.4111], ["Ga", 0.1194, 0.8074, 0.5438], ["Ga", 0.8082, 0.7518, 0.9085], ["Mg", 0.0089, 0.6209, 0.8634], ["Ga", 0.3872, 0.8217, 0.5653], ["O", 0.5043, 0.4384, 0.5516], ["O", 0.9208, 0.0734, 0.7483], ["Ga", 0.1848, 0.3602, 0.7945], ["Ga", 0.3386, 0.9533, 0.1315], ["Ga", 0.8174, 0.6474, 0.6649], ["O", 0.6847, 0.1693, 0.9218], ["O", 0.09, 0.4404, 0.454], ["Mg", 0.7444, 0.5644, 0.0311], ["Mg", 0.6077, 0.2196, 0.2909], ["Ga", 0.3039, 0.161, 0.6645], ["O", 0.9514, 0.5425, 0.7033], ["O", 0.0502, 0.9179, 0.8575], ["O", 0.0009, 0.9072, 0.5969], ["Ga", 0.0706, 0.0354, 0.5237], ["O", 0.0963, 0.6652, 0.4809], ["Ga", 0.6473, 0.6052, 0.2567], ["O", 0.7776, 0.1525, 0.2923], ["O", 0.9176, 0.3136, 0.9809], ["Ga", 0.4313, 0.443, 0.6944], ["O", 0.4419, 0.2126, 0.3637], ["O", 0.2697, 0.2821, 0.5631], ["O", 0.8059, 0.2863, 0.7442], ["Ga", 0.6751, 0.4348, 0.5231], ["Ga", 0.7812, 0.2976, 0.9104], ["O", 0.661, 0.0845, 0.6992], ["Ga", 0.9031, 0.3955, 0.6794], ["Ga", 0.0815, 0.2254, 0.2873], ["O", 0.0514, 0.1832, 0.4608], ["O", 0.8917, 0.0704, 0.0576], ["O", 0.8916, 0.6519, 0.9971], ["O", 0.8653, 0.3947, 0.5194], ["Ga", 0.4364, 0.9303, 0.8453], ["O", 0.2923, 0.2394, 0.8047], ["O", 0.3314, 0.4818, 0.425], ["Ga", 0.0617, 0.6505, 0.2145], ["Ga", 0.7291, 0.0239, 0.405], ["O", 0.6451, 0.0026, 0.0828], ["O", 0.1583, 0.6964, 0.9088], ["O", 0.2318, 0.2707, 0.3098], ["O", 0.8985, 0.7373, 0.7725], ["Ga", 0.6354, 0.4876, 0.8063], ["Ga", 0.4761, 0.5609, 0.4369], ["O", 0.9406, 0.3183, 0.2942], ["O", 0.9372, 0.5971, 0.3128], ["O", 0.1034, 0.2556, 0.1223], ["O", 0.0242, 0.8013, 0.2467], ["O", 0.299, 0.9937, 0.2817], ["Ga", 0.5408, 0.1235, 0.0465], ["O", 0.1166, 0.1496, 0.9144], ["O", 0.7806, 0.905, 0.8781], ["Ga", 0.5557, 0.9958, 0.6062], ["O", 0.4619, 0.8545, 0.1455], ["Ga", 0.0752, 0.0603, 0.7907], ["O", 0.4563, 0.1254, 0.6601], ["O", 0.3758, 0.6239, 0.0363], ["Ga", 0.5706, 0.7223, 0.7743], ["O", 0.6351, 0.6807, 0.1062], ["O", 0.1908, 0.8958, 0.1025], ["O", 0.059, 0.3219, 0.694], ["Mg", 0.2885, 0.1231, 0.9318], ["O", 0.1422, 0.926, 0.428], ["Ga", 0.1657, 0.8498, 0.9417], ["O", 0.4859, 0.8731, 0.6995], ["O", 0.669, 0.9199, 0.5146], ["Ga", 0.1916, 0.557, 0.4141], ["O", 0.7018, 0.4304, 0.9363], ["Ga", 0.1091, 0.3114, 0.541], ["O", 0.2169, 0.6156, 0.2612], ["O", 0.6456, 0.5655, 0.4284], ["O", 0.6868, 0.6495, 0.869], ["O", 0.8163, 0.93, 0.2996], ["O", 0.6718, 0.7297, 0.6518], ["O", 0.0362, 0.5067, 0.1373], ["O", 0.2512, 0.7902, 0.6286], ["Ga", 0.1442, 0.4046, 0.0751], ["Ga", 0.5585, 0.1833, 0.782], ["Ga", 0.4951, 0.7294, 0.0495], ["Ga", 0.8063, 0.1421, 0.6671], ["O", 0.8381, 0.6908, 0.5075], ["Ga", 0.0018, 0.1866, 0.0176], ["O", 0.7527, 0.4951, 0.1904], ["O", 0.6833, 0.7544, 0.3222], ["Mg", 0.87, 0.7646, 0.3411], ["O", 0.2852, 0.4777, 0.7422], ["O", 0.5054, 0.799, 0.9038], ["Mg", 0.9563, 0.5565, 0.4825], ["Ga", 0.7571, 0.028, 0.9718], ["Ga", 0.9036, 0.4617, 0.2276], ["O", 0.2887, 0.9505, 0.8942], ["O", 0.7249, 0.4971, 0.669], ["Ga", 0.6632, 0.7424, 0.488], ["O", 0.0386, 0.0672, 0.2522], ["O", 0.4817, 0.7148, 0.4929]]}, "structure_after_r2scan": {"lattice_angstrom": [[11.442, 0.135, -0.113], [0.135, 11.357, -0.092], [-0.113, -0.092, 11.606]], "sites_fractional": [["O", 0.6769, 0.3144, 0.4182], ["O", 0.4819, 0.564, 0.269], ["O", 0.1678, 0.0741, 0.6571], ["O", 0.1431, 0.452, 0.921], ["O", 0.4822, 0.0842, 0.8947], ["O", 0.4982, 0.5768, 0.7716], ["O", 0.3636, 0.1053, 0.0851], ["Ga", 0.3361, 0.3144, 0.426], ["Mg", 0.9158, 0.9025, 0.7454], ["Mg", 0.6244, 0.8842, 0.2115], ["O", 0.8172, 0.1261, 0.5078], ["O", 0.423, 0.9719, 0.5051], ["O", 0.2946, 0.4072, 0.1242], ["O", 0.5797, 0.0277, 0.3166], ["Ga", 0.132, 0.9257, 0.2649], ["O", 0.5418, 0.3446, 0.7732], ["Ga", 0.8797, 0.0484, 0.2191], ["Ga", 0.3478, 0.5505, 0.1768], ["Mg", 0.3573, 0.2532, 0.1875], ["Mg", 0.2805, 0.5778, 0.8957], ["O", 0.5307, 0.2479, 0.1446], ["Ga", 0.4254, 0.043, 0.3657], ["Ga", 0.8339, 0.2631, 0.4105], ["Ga", 0.1224, 0.8084, 0.5422], ["Ga", 0.8097, 0.7566, 0.9044], ["Mg", 0.0108, 0.6212, 0.8625], ["Ga", 0.3884, 0.8259, 0.5639], ["O", 0.5061, 0.4414, 0.5537], ["O", 0.9231, 0.0752, 0.7435], ["Ga", 0.184, 0.3626, 0.7936], ["Ga", 0.3339, 0.9528, 0.1309], ["Ga", 0.818, 0.6492, 0.6634], ["O", 0.6863, 0.1734, 0.9199], ["O", 0.0923, 0.4392, 0.4536], ["Mg", 0.7476, 0.5706, 0.0307], ["Mg", 0.6063, 0.2175, 0.2925], ["Ga", 0.3032, 0.1602, 0.6675], ["O", 0.9545, 0.5432, 0.6984], ["O", 0.0505, 0.9191, 0.8538], ["O", 0.0003, 0.907, 0.5932], ["Ga", 0.0688, 0.0361, 0.525], ["O", 0.0985, 0.6647, 0.481], ["Ga", 0.6451, 0.6046, 0.2559], ["O", 0.7761, 0.1509, 0.2928], ["O", 0.9181, 0.311, 0.9864], ["Ga", 0.4327, 0.4447, 0.6942], ["O", 0.4429, 0.2097, 0.3656], ["O", 0.2708, 0.28, 0.5642], ["O", 0.8094, 0.2885, 0.7448], ["Ga", 0.6754, 0.4352, 0.5238], ["Ga", 0.7849, 0.2988, 0.9082], ["O", 0.6634, 0.0858, 0.6996], ["Ga", 0.9025, 0.396, 0.6776], ["Ga", 0.0809, 0.2249, 0.2874], ["O", 0.0481, 0.1834, 0.4606], ["O", 0.8909, 0.0682, 0.0608], ["O", 0.8938, 0.6566, 0.9948], ["O", 0.8674, 0.3921, 0.5187], ["Ga", 0.4348, 0.9324, 0.8452], ["O", 0.2893, 0.2379, 0.8075], ["O", 0.3335, 0.4796, 0.4234], ["Ga", 0.0594, 0.649, 0.2152], ["Ga", 0.7284, 0.0204, 0.4047], ["O", 0.6465, 0.0019, 0.082], ["O", 0.1591, 0.6969, 0.908], ["O", 0.2306, 0.2691, 0.3134], ["O", 0.8988, 0.739, 0.7717], ["Ga", 0.6387, 0.4896, 0.8033], ["Ga", 0.4766, 0.5605, 0.4361], ["O", 0.9384, 0.3168, 0.2946], ["O", 0.9398, 0.5965, 0.3151], ["O", 0.1048, 0.2528, 0.1244], ["O", 0.0249, 0.8019, 0.2478], ["O", 0.2986, 0.9895, 0.2818], ["Ga", 0.5341, 0.1201, 0.0524], ["O", 0.1151, 0.1494, 0.9161], ["O", 0.7803, 0.9109, 0.8746], ["Ga", 0.5575, 0.9971, 0.6083], ["O", 0.4613, 0.8558, 0.1411], ["Ga", 0.0768, 0.0618, 0.7896], ["O", 0.4558, 0.1235, 0.6689], ["O", 0.3761, 0.6207, 0.0376], ["Ga", 0.5703, 0.7252, 0.771], ["O", 0.6335, 0.6838, 0.1076], ["O", 0.1871, 0.8955, 0.1014], ["O", 0.0606, 0.3225, 0.6915], ["Mg", 0.2866, 0.1251, 0.9338], ["O", 0.1437, 0.9264, 0.4288], ["Ga", 0.1653, 0.8517, 0.9411], ["O", 0.4874, 0.8758, 0.7004], ["O", 0.6686, 0.9197, 0.5141], ["Ga", 0.1914, 0.5542, 0.411], ["O", 0.7073, 0.4358, 0.9333], ["Ga", 0.1089, 0.3107, 0.5407], ["O", 0.2158, 0.6134, 0.2612], ["O", 0.6455, 0.5649, 0.4283], ["O", 0.6884, 0.6549, 0.8668], ["O", 0.818, 0.9275, 0.3005], ["O", 0.6699, 0.7292, 0.6493], ["O", 0.0318, 0.5051, 0.1368], ["O", 0.2554, 0.7945, 0.6279], ["Ga", 0.1392, 0.4017, 0.0722], ["Ga", 0.5608, 0.1828, 0.7888], ["Ga", 0.4928, 0.7288, 0.045], ["Ga", 0.8053, 0.144, 0.6649], ["O", 0.838, 0.6907, 0.5083], ["Ga", 0.0024, 0.1806, 0.0216], ["O", 0.7536, 0.4981, 0.188], ["O", 0.6836, 0.7531, 0.3231], ["Mg", 0.871, 0.7632, 0.3453], ["O", 0.2871, 0.4768, 0.7468], ["O", 0.4998, 0.7967, 0.9018], ["Mg", 0.959, 0.556, 0.4855], ["Ga", 0.7557, 0.0314, 0.973], ["Ga", 0.9039, 0.4608, 0.2285], ["O", 0.2877, 0.9515, 0.8959], ["O", 0.7282, 0.4964, 0.6688], ["Ga", 0.663, 0.7418, 0.4866], ["O", 0.0379, 0.0666, 0.2524], ["O", 0.4805, 0.7171, 0.4888]]}, "run_times": ["r²SCAN and HSE06 on the channel's crystal in our DFT code (4 atoms): 11 s on 16 vCPUs (Intel Xeon).", "melt, quench and vibrations of the glass with PET-MAD, 6 runs (120 atoms): 1,311 to 3,586 s each on 4 vCPUs (AMD EPYC, Intel Xeon).", "r²SCAN relaxation of the glass in our DFT code, 6 runs (120 atoms): 123 to 498 s each on 16 vCPUs (AMD EPYC, Intel Xeon).", "levels of the glass in our DFT code, once with HSE06 and twice with dielectric-dependent PBE0, 6 runs (120 atoms): 364 to 600 s each on 16 vCPUs (AMD EPYC).", "melt and quench of the insulator on the channel with PET-MAD, 10 runs (309 atoms): 1,534 to 2,349 s each on 16 vCPUs (AMD EPYC).", "r²SCAN relaxation of the stack in our DFT code, 10 runs (399 atoms): 363 to 916 s each on 16 vCPUs (Intel Xeon)."]}